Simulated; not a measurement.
{"formula": "CsCaICl2", "space_group": "P4/mmm", "property": "spin–orbit splittings at the band edges", "method": {"name": "r²SCAN with spin–orbit coupling", "program": "dft", "known_error": "In our tests on 11 semiconductors with no atom heavier than tellurium, r²SCAN's split-off energies were typically 5% under the measured ones (in Carrier and Wei, arXiv:cond-mat/0403409), while its gaps are usually too narrow, and its spin splittings have had only one test against measurement (Sakano et al., arXiv:1205.3005)."}, "notes": ["The bands, and so the gap, were made self-consistent with spin–orbit coupling, with no atom moved.", "The crystal has an inversion, which with time reversal keeps every level twofold, so no band's spins are split.", "The remaining notes are on the crystal's structure and ground state.", "The gap of a halide in r²SCAN+rVV10 is typically 25 to 35% too narrow, by our tests.", "With spin–orbit coupling a gap in r²SCAN+rVV10 is usually too narrow, so it needn't be nearer the real one than the gap without."], "structure": {"cell": {"a": 5.407, "c": 6.138}, "sites": [["Cs", "1a", 0, 0, 0], ["Ca", "1d", 0.5, 0.5, 0.5], ["I", "1c", 0.5, 0.5, 0], ["Cl", "2e", 0, 0.5, 0.5]], "relaxed_in": "r²SCAN+rVV10", "starting_structure": "a calculated one from the Alexandria database"}, "values": {"r²SCAN_gap_without_the_coupling_eV": 5.17, "r²SCAN_gap_with_the_coupling_eV": 4.95, "valence_top_at": "A", "conduction_bottom_at": "Γ", "valence_spin_splitting_meV": 0, "valence_spin_splitting_coefficient_α_eV_Å": 0, "conduction_spin_splitting_meV": 0, "conduction_spin_splitting_coefficient_α_eV_Å": 0}, "ground_state": {"method": "r²SCAN+rVV10", "program": "dft", "energy_above_hull_meV_per_atom": 43, "magnetic_order": "none"}, "notes_on_the_results": {"notes": ["Without the coupling, neither edge is a threefold level that lies clear of the other bands, so no split-off energy is given."]}, "run_times": {"this_property": ["r²SCAN single point, 2 runs (5 atoms): 9 s (54 k-points) and 10 s (200 k-points) on 4 vCPUs (Intel Xeon).", "r²SCAN single point with band energies, 2 runs (5 atoms, 54 k-points): 7 s (bands at 43 k-points) and 9 s (bands at 6 k-points) on 4 vCPUs.", "r²SCAN+SOC single point with band energies (5 atoms, 54 k-points, with a search for the band edges over many further k-points): 10 s on 16 vCPUs (Intel Xeon).", "Together these used 5.0 vCPU-minutes."]}}